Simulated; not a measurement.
{"formula": "SrRu(BO3)2", "space_group": "R-3", "property": "Mössbauer parameters", "of": {"nucleus": "99Ru"}, "method": {"name": "r²SCAN", "program": "dft", "known_error": "In our tests its isomer shifts missed 11 measured ones by 0.06 mm/s on average, of a range of 1.9."}, "notes": ["The parameters are for atoms at rest. Velocities are for the γ ray of 89.4 keV. The coupling is eQVzz, for the excited level's tabulated quadrupole moment Q of +231 mb (Stone, IAEA, INDC(NDS)-0833, 2021).", "The hyperfine field rests on the calculated magnetic order, leaves out its orbital and dipolar parts, which can be as large, and isn't given as a value. In our tests on two oxides, with parallel spins, it was 0.9 and 2.9 times the measured one.", "The isomer shift is against Ru metal, from the density at the nucleus by a straight line that is fitted to the measured shifts of 11 sites. Four of those are complex ions, which we calculated in salts of our own choice. We haven't compared this nucleus's calculated couplings with measured ones.", "The gradients are those of the magnetic state, whose order, uneven filling of the orbitals or slight distortion can give a site a gradient or an asymmetry that the structure's symmetry forbids.", "The gradient at Ru depends on how its open d shell is filled, which spin–orbit coupling, left out here, can change. In our tests on four salts of Fe with nearly degenerate d orbitals, the splittings were mostly 1.6 to 3 times too large.", "The remaining notes are on the crystal's structure and ground state.", "r²SCAN can choose the wrong magnetic order, or give one to a crystal that really has none."], "caution": "The crystal's structure or ground state is in some doubt; see the notes after the results.", "structure": {"cell": {"a": 4.891, "c": 16.62}, "sites": [["Sr", "3a", 0, 0, 0], ["Ru", "3b", 0, 0, 0.5], ["B", "6c", 0, 0, 0.2324], ["O", "18f", 0.0315, 0.4133, 0.9033]], "relaxed_in": "r²SCAN", "starting_structure": "a calculated one from the Open Quantum Materials Database"}, "values": {"sites": {"Ru": {"isomer_shift_mm_per_s": -0.3, "quadrupole_coupling_mm_per_s": 1.45, "Vzz_1e21_V_per_m2": 18.8, "asymmetry": 0.26, "Vzz_axis": "at 15° to its shortest bond (to O)", "contact_hyperfine_field_T": null}}}, "ground_state": {"method": "r²SCAN", "program": "dft", "energy_above_hull_meV_per_atom": 71, "magnetic_order": "antiferromagnetic"}, "notes_on_the_results": {"notes": ["At Ru the calculation gives a contact hyperfine field of size 38.8 T.", "By Löwdin's projections, Ru's d orbitals hold 6.09 electrons, and dxy + dx²−y² − (dxz + dyz)/2 − dz² is +0.67, with z along the axis of Vzz. These counts move charge from anions to cations, so they compare only between sites with like neighbours, and to about 0.03 electron. A positive imbalance makes Vzz more positive, but uneven p orbitals, which aren't counted, often outweigh it.", "The remaining notes are on the crystal's structure and ground state.", "In its magnetic order, a distortion strains the crystal by up to 2.2% and shifts atoms by up to 0.04 Å, which is averaged out in the structure that is given.", "Without a U, the gap in r²SCAN of a compound with moments on an open d shell can be several times too narrow.", "The ground state leaves out spin–orbit coupling, which is strong on Ru, and can change or remove the moments, and with them the order and any gap."]}, "run_times": {"this_property": ["r²SCAN single point with electric field gradients (20 atoms, 168 k-points, spin-polarised): 29 s on 16 vCPUs (AMD EPYC).", "r²SCAN single point (20 atoms, 168 k-points, spin-polarised): 32 s on 16 vCPUs (AMD EPYC).", "Together these used 16 vCPU-minutes."]}}